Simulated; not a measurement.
{"formula": "YTiO3", "space_group": "Pnma", "property": "relaxed structure and ground state", "method": {"name": "MS2", "program": "VASP 6.6.1", "in_general": "The crystal is relaxed with density functional theory in VASP, a plane-wave PAW code, using MS2, a meta-GGA functional, with spin. DFT starts from a learned potential's guess (PET-MAD or PET-OMat) where that lies near the starting structure, and from the starting structure too where the guess goes far. A few collinear magnetic orders are tried wherever a moment survives, and the relaxation keeps the starting symmetry unless such an order lowers it. All this is at 0 K, for perfectly ordered crystals, without zero-point energy, spin–orbit coupling, a Hubbard U or long-range dispersion forces. VASP gives the energies, forces and stresses, and our own optimiser moves the atoms and the cell, with the stress corrected for the finite cutoff. In our tests, runs on one structure settled in states up to 0.17 eV per atom apart, and volumes were up to 8% too small."}, "structure": {"cell": {"a": 5.707, "b": 7.589, "c": 5.309}, "sites": [["Y", "4c", 0.0748, 0.25, 0.4765], ["Ti", "4a", 0, 0, 0], ["O", "4c", 0.4564, 0.25, 0.6237], ["O", "8d", 0.1914, 0.5576, 0.6905]], "relaxed_in": "MS2", "starting_structure": "a measured one from the Crystallography Open Database", "before_relaxation": {"space_group": "Pnma", "cell": {"a": 5.689, "b": 7.609, "c": 5.335}, "sites": [["Y", "4c", 0.0734, 0.25, 0.4789], ["Ti", "4a", 0, 0, 0], ["O", "4c", 0.4575, 0.25, 0.6209], ["O", "8d", 0.1906, 0.5582, 0.6903]]}}, "values": {"volume_Å3_per_atom": 11.5, "density_g_per_cm3": 5.34, "formation_energy_eV_per_atom": -3.376, "band_gap_eV": 0.45, "least_direct_gap_eV": 0.56, "magnetic_order": "ferromagnetic", "net_spin_moment_μB_per_formula_unit": 1.0, "largest_atomic_spin_moment_μB": 0.65}, "measured": ["Measured at 293 K: a = 5.689 Å, b = 7.609 Å and c = 5.335 Å (Hester et al., Acta Crystallographica B, 1997; COD 2101923). The relaxed volume is 0.4% smaller. In the measured cell, the relaxed fractional coordinates put every atom within 0.02 Å of its measured place."], "notes_on_the_results": {"notes": ["Relaxed YTiO₃: space group Pnma, 20 atoms in the primitive cell, 11.50 Å³ per atom, 5.34 g/cm³", "Neighbours: Y has 8 O at 2.23 to 2.68 Å [1 more O at 3.26 Å]. Ti has 6 O (4 at 2.02 and 2 at 2.08 Å) [TiO₆ octahedron, angles 86 to 94°]. O1 has 2 Ti at 2.02 Å (139° apart) and 2 Y at 2.23 and 2.31 Å. O2 has 2 Ti at 2.02 and 2.08 Å (144° apart) and 3 Y (1 at 2.29, 1 at 2.49 and 1 at 2.68 Å). The shortest Y–Ti distance is 3.08 Å, Y–Y 3.73 Å and Ti–Ti 3.79 Å.", "Formation energy: −3.376 eV per atom, from hcp Y (space group P6_3/mmc, ferromagnetic in MS2, unlike the real metal), hcp Ti (space group P6_3/mmc) and O₂ molecules.", "Magnetism: ferromagnetic, with a net moment of 1.00 μB per formula unit (μ₀M = 0.203 T). The pairs that O bridges at over 140° are Ti–O–Ti at 3.90 Å (144°). The moments within atomic spheres, whose radii are about 0.4 of each atom's shortest bond and so grow with it, are Ti 0.65 μB.", "This is the lowest state found from 18 collinear starts. On the structure relaxed from parallel spins, rougher runs with fewer k-points give the states these energies in meV per Ti, by the share of Ti–Ti pairs that are opposed: parallel, 0; half at 3.79 Å, none at 3.90 Å and none at 5.31 Å, +3.7; all at 3.79 Å, none at 3.90 Å and none at 5.31 Å, +7.8; none at 3.79 Å, half at 3.90 Å and all at 5.31 Å, +13.6; none at 3.79 Å, all at 3.90 Å and none at 5.31 Å, +30. With each relaxed and with the full k-points, the best other state of short period lies 7.5 meV per Ti higher. An order that turns over less often, as with two layers up and two down, or unevenly, as with one spin in four, lies closer to parallel spins, at +3.6 meV per Ti with the full k-points, but isn't counted as the best other state. The list leaves out further states, from +15.2 up.", "Band gap (MS2): 0.45 eV, indirect, from a point near k = (0.39, 0.36, 0) to Γ. Both edges belong to the majority spin. The least direct gap within one spin is 0.56 eV, at a point near k = (0, 0.22, 0). Here k is in the reciprocal axes of the conventional cell."]}, "run_times": {"this_calculation": ["VASP, MS2 single point, 12 runs (20 atoms, light settings): from 3.3 min (36 k-points) to 90 min (54 k-points, spin-polarised) on 4 vCPUs (AMD EPYC), summing to 7.5 h.", "VASP, MS2 single point, 18 runs (spin-polarised): from 7.8 min (20 atoms, 100 k-points) to 1.8 h (40 atoms, 50 k-points) on 16 vCPUs, summing to 5.6 h.", "The learned potential PET-OMat, finite-difference Hessian to precondition DFT's relaxation, 2 runs (20 atoms): 8 to 11 s each on 4 vCPUs.", "VASP, MS2 relaxation, 2 runs (20 atoms, spin-polarised): 19 min (100 k-points, 3 steps) and 22 min (54 k-points, 4 steps) on 16 vCPUs (AMD EPYC).", "VASP, MS2 single point with band energies (20 atoms, 100 k-points, bands at 142 k-points, spin-polarised): 36 min on 16 vCPUs (AMD EPYC).", "Together these used 141 vCPU-hours."]}}